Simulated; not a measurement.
{"material": "amorphous Ag₅Se₉₅", "nominal_atomic_percent": {"Ag": 5.0, "Se": 95.0}, "how_its_cells_were_made": "The learned potential PET-MAD-S 1.6 cooled 6 melts of about 99 atoms (starting temperature 700 K) at 5.1 to 5.6 K/ps, under 1 GPa and with its pressure corrected to DFT's, to 45% of their starting temperature, and then to 300 K in a few ps. VASP, in r²SCAN+rVV10 without spin, then relaxed each glass's atoms and volume at 0 K. The melts were cooled under a load, which was chosen to bring six trial glasses near their measured densities. So fast a quench leaves more disorder than a real glass has, and the composition may really crystallise or unmix.", "cell": "Number 1 of 6. One cell's values scatter about the glass's.", "atoms_in_the_cell": {"Ag": 4, "Se": 93}, "structure": {"method": "A learned potential's quench, last relaxed in r²SCAN+rVV10 by our DFT code.", "cubic_cell_side_angstrom": 14.151, "positions_angstrom": {"Ag": [[3.74, 6.16, 13.84], [7.17, 3.27, 9.53], [6.7, 0.09, 6.46], [11.12, 2.57, 11.69]], "Se": [[13.16, 12.77, 11.39], [8.95, 6.2, 13.1], [4.11, 1.86, 8.45], [3.74, 6.2, 11.11], [10.3, 6.3, 4.04], [3.65, 13.31, 5.0], [3.06, 4.64, 2.65], [10.93, 5.13, 13.7], [2.66, 6.83, 1.91], [10.54, 5.95, 6.33], [0.01, 0.07, 2.73], [4.3, 11.67, 8.06], [6.71, 13.4, 2.86], [3.74, 8.31, 10.13], [2.55, 10.56, 2.71], [11.44, 8.12, 10.73], [2.78, 2.84, 12.15], [8.92, 3.56, 1.73], [8.7, 4.6, 6.97], [13.27, 11.27, 4.82], [5.85, 9.71, 1.43], [5.82, 13.26, 8.66], [5.13, 0.24, 11.61], [5.04, 8.72, 13.56], [8.18, 0.38, 13.98], [10.89, 0.74, 1.07], [6.79, 8.83, 12.05], [4.04, 4.66, 4.76], [10.12, 6.38, 9.95], [1.09, 8.67, 13.92], [3.93, 1.28, 4.14], [0.81, 9.57, 11.75], [12.17, 9.22, 4.62], [1.49, 13.63, 7.94], [9.94, 0.05, 4.68], [9.13, 10.42, 8.77], [0.32, 13.89, 13.06], [10.01, 9.64, 13.81], [12.22, 2.79, 4.55], [7.84, 0.95, 4.1], [3.05, 3.97, 8.3], [4.48, 9.16, 5.52], [6.76, 11.12, 11.23], [5.82, 9.96, 7.23], [11.3, 8.37, 1.29], [9.07, 1.69, 10.33], [0.36, 11.52, 8.41], [3.37, 7.31, 6.53], [9.69, 1.46, 8.04], [6.9, 3.85, 2.82], [6.88, 6.12, 7.15], [1.26, 1.6, 1.47], [1.78, 0.47, 9.95], [2.19, 8.23, 8.33], [8.99, 11.52, 10.92], [13.09, 4.53, 3.29], [3.49, 0.93, 1.82], [0.89, 3.98, 13.02], [5.88, 12.26, 4.74], [6.1, 5.31, 10.88], [8.29, 7.69, 4.11], [0.5, 5.95, 11.78], [3.71, 12.44, 11.51], [9.53, 11.4, 1.08], [8.55, 8.96, 6.02], [9.29, 12.76, 6.46], [0.74, 10.51, 1.25], [5.79, 0.16, 13.85], [13.81, 5.55, 9.59], [4.38, 11.52, 1.52], [11.54, 12.62, 1.44], [8.37, 2.74, 13.74], [8.97, 10.99, 4.81], [13.94, 1.9, 10.26], [12.86, 10.63, 12.23], [2.3, 12.57, 13.34], [12.46, 8.8, 8.73], [6.11, 5.79, 1.59], [12.39, 1.89, 13.84], [13.95, 7.97, 3.53], [0.09, 6.07, 4.79], [8.05, 6.94, 1.08], [13.29, 2.14, 8.07], [13.97, 1.2, 4.76], [6.11, 2.46, 7.23], [11.73, 4.54, 9.75], [2.18, 3.9, 6.16], [11.75, 0.36, 7.91], [12.45, 7.0, 13.98], [0.92, 10.77, 6.26], [6.94, 6.98, 9.32], [4.72, 3.78, 13.04], [11.36, 10.87, 8.27]]}}, "density": {"method": "The volume that VASP's r²SCAN+rVV10 gave after the learned potential's quench.", "known_error": "It was about 4% under the measured density in 32 chalcogenide glasses and films.", "g_per_cm3": 4.56}, "thermal_conductivity": {"method": "Calculated by the harmonic theory of Allen and Feldman, in r²SCAN+rVV10 without spin, by our plane-wave PAW DFT code. That relaxed the cell's atoms again at its volume, to 0.003 eV/Å, and found its force constants by perturbation theory, at 420 eV and Γ. They were interpolated to 4×4×4 wavevectors. The long-ranged forces of the Born charges are left out in this cell, where the filled and empty levels at that k-point, which may be a defect's, lie within 0.5 eV, and the levels there are smeared by 0.05 eV. A mode's diffusivity sums its couplings to the others by the heat flux, and we gave that sum's delta function a Gaussian's standard deviation of 0.34 meV, which is four spacings of the lower half of the modes. The modes have Bose–Einstein statistics, and the structure is frozen at every temperature. Anharmonicity, the long free paths of sound waves, any electrons' heat and a film's interfaces are left out.", "known_error": "It usually reads low, and it failed its check on changes. For about 35 chalcogenide glasses and films at room temperature, it gave a median of about 0.75 of the measured value, and 0.6 to 1.15 for eight in ten. Most bulk selenides read about 0.7, as did Ge₂Sb₂Te₅, the best-measured film, while one laboratory's films and two Te-rich glasses mostly read high. It followed the changes among bulk Ge–Ga–Se glasses, but among like tellurides it did worse than assuming none. Other temperatures are unchecked, and many such glasses soften or crystallise below 600 K.", "at_300_k_w_per_m_k": 0.142, "along_x_y_and_z_at_300_k_w_per_m_k": [0.136, 0.162, 0.129], "by_temperature_w_per_m_k": {"100 K": 0.133, "150 K": 0.139, "200 K": 0.141, "250 K": 0.142, "300 K": 0.142, "400 K": 0.143, "500 K": 0.143, "600 K": 0.144}}, "run_times": ["r²SCAN+rVV10 relaxation, perturbation theory and Allen–Feldman sums in our DFT code (97 atoms): 3,491 s on 16 vCPUs (AMD EPYC)."]}